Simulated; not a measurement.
{"formula": "ZnMnTe2", "space_group": "R3m", "property": "orbital make-up of the electronic states", "method": {"name": "r²SCAN+rVV10, with Löwdin's projections of the states", "program": "our DFT code", "known_error": "In our tests on 61 crystals, our DFT code and VASP agreed within 0.05 eV on a centre and 1 point on a share nine times in ten, but another choice of orbitals often changes a share by 10 to 60% of itself, and typically moves a centre by 0.1 eV, or by 0.3 for an early metal's d and 0.7 for a metal's p."}, "notes": ["Our DFT code projects the states on free atoms' orbitals, made orthogonal by Löwdin's method, and our own script averages over energy, so counts and shares are approximate.", "A shell's centre is the mean energy of the middle 80% of its filled states, over all its element's atoms, and its marks are the means around their 10% and 90% points. Its count includes its share of the bonds, so a formally empty shell has one too.", "In our tests against measurement (in arXiv:1505.05245 and arXiv:2007.11150), r²SCAN put the d states of Zn and Cd 1.6 to 3.2 eV too high.", "Energies are from the valence-band top, and states are counted down to −12 eV, or −17 for Zn 3d, Te 5s and Te 5p. A shell may have gaps between its marks, so its centre is a mean and needn't be a level. Weight in a distant band can pull a mark far out, and the centre too.", "The shares of the highest filled and the lowest empty state are means over any states that are degenerate with them. Those within 0.3 eV can differ, since a flatter band nearby can outweigh that state.", "The rest of the states lies in shells that aren't named, such as most elements' outer s, or in no orbital, as between the atoms. Most metals' empty p shells aren't projected on, so their neighbours' counts and shares take in part of that weight.", "These states are calculated without spin–orbit coupling, which would split Te 5p.", "The remaining notes are on the crystal's structure and ground state.", "A non-collinear magnetic order, of which none was calculated, may be lower.", "Without a U, the gap in r²SCAN+rVV10 of a compound with moments on an open d shell can be several times too narrow.", "With spin–orbit coupling a gap in r²SCAN+rVV10 is usually too narrow, so it needn't be nearer the real one than the gap without.", "r²SCAN+rVV10 can choose the wrong magnetic order, or give one to a crystal that really has none."], "caution": "The crystal's structure or ground state is in some doubt; see the notes after the results.", "values": {"filled_shells": {"Zn 3d": {"electrons_per_atom": 10.0, "centre_eV": -6.9, "lower_mark_eV": -7.0, "upper_mark_eV": -6.8}, "Mn 3d": {"electrons_per_atom": 5.4, "centre_eV": -3.01, "lower_mark_eV": -3.9, "upper_mark_eV": -1.2}, "Te 5s": {"electrons_per_atom": 1.9, "centre_eV": -11.01, "lower_mark_eV": -11.5, "upper_mark_eV": -8.7}, "Te 5p": {"electrons_per_atom": 5.0, "centre_eV": -2.39, "lower_mark_eV": -4.5, "upper_mark_eV": -0.8}}, "shares_within_0.3_eV_of_the_valence_band_top_percent": {"Te 5p": 72, "Mn 3d": 23, "Zn 3d": 1, "the rest": 4}, "shares_within_0.3_eV_of_the_conduction_band_bottom_percent": {"Mn 3d": 68, "Te 5p": 6, "Te 5s": 1, "the rest": 25}, "shares_of_the_highest_filled_state_percent": {"Te 5p": 72, "Mn 3d": 24, "Zn 3d": 1, "the rest": 3}, "shares_of_the_lowest_empty_state_percent": {"Mn 3d": 50, "Te 5p": 13, "Te 5s": 1, "the rest": 36}}, "structure": {"cell": {"a": 4.35, "c": 21.595}, "sites": [["Zn", "3a", 0, 0, 0], ["Mn", "3a", 0, 0, 0.499], ["Te", "3a", 0, 0, 0.3731], ["Te", "3a", 0, 0, 0.8777]], "relaxed_in": "r²SCAN+rVV10", "starting_structure": "a calculated one from the Alexandria database"}, "ground_state": {"method": "r²SCAN+rVV10", "program": "our DFT code", "energy_above_hull_meV_per_atom": 26, "magnetic_order": "antiferromagnetic"}, "notes_on_the_results": {"notes": ["The remaining notes are on the crystal's structure and ground state.", "In its magnetic order, a distortion strains the crystal by up to 0.4%, which is averaged out in the structure that is given."]}, "run_times": {"this_property": ["Our DFT code, r²SCAN+rVV10 single point with density of states (8 atoms, 144 k-points, 1,352-point k-mesh for the density of states, spin-polarised): 83 s on 16 vCPUs (AMD EPYC)."]}}